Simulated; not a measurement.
{"formula": "La21Co8Sn7C12", "space_group": "Fm-3m", "property": "electric field gradients and quadrupole couplings", "method": {"name": "r²SCAN", "program": "dft", "known_error": "In our tests on 74 crystals, none a known magnet or with a U, 83 quadrupole couplings lay typically 10% from the measured ones, but small ones can be far off, and in four salts with nearly degenerate d orbitals Fe's Mössbauer splittings were mostly 1.6 to 3 times too large."}, "notes": ["The gradients are for atoms at rest. Vzz is the tensor's principal value of largest size. A coupling is the size of eQVzz/h, for the isotope's tabulated quadrupole moment Q (Stone, IAEA, INDC(NDS)-0833, 2021). A site's number counts its element's sites in the structure's order.", "Spin–orbit coupling is left out, which can move the gradients at and beside Sn. In our tests it moved some heavy elements' by next to nothing, and Bi's in Bi₂Se₃ by over half.", "The gradients are those of the magnetic state, whose order, uneven filling of the orbitals or slight distortion can give a site a gradient or an asymmetry that the structure's symmetry forbids. Where it makes a site's atoms differ, the largest is given. An NQR line leaves out the hyperfine field of that order, which would split it."], "caution": "Some of these results are doubtful; see the notes after them.", "values": {"sites": {"La1": {"Vzz_1e21_V_per_m2": 0.0}, "La2": {"Vzz_1e21_V_per_m2": -4.43, "asymmetry": 0.0, "isotope": "139La", "quadrupole_coupling_size_MHz": 22.1, "highest_NQR_line_MHz": 4.73}, "La3": {"Vzz_1e21_V_per_m2": -1.96, "asymmetry": 0.2, "isotope": "139La", "quadrupole_coupling_size_MHz": 9.76, "highest_NQR_line_MHz": 2.08}, "Co": {"Vzz_1e21_V_per_m2": -1.62, "asymmetry": 0.0, "Vzz_axis": "along ⟨111⟩", "isotope": "59Co", "quadrupole_coupling_size_MHz": 16.5, "highest_NQR_line_MHz": 3.53}, "Sn1": {"Vzz_1e21_V_per_m2": 0.0}, "Sn2": {"Vzz_1e21_V_per_m2": 1.21, "asymmetry": 0.0}, "C": {"Vzz_1e21_V_per_m2": 0.79, "asymmetry": 0.96}}}, "structure": {"cell": {"a": 16.461}, "sites": [["La", "4a", 0, 0, 0], ["La", "32f", 0.1349, 0.1349, 0.1349], ["La", "48i", 0.5, 0.1694, 0.1694], ["Co", "32f", 0.3071, 0.3071, 0.3071], ["Sn", "4b", 0.5, 0.5, 0.5], ["Sn", "24e", 0.2099, 0, 0], ["C", "48g", 0.1137, 0.25, 0.25]], "relaxed_in": "r²SCAN", "starting_structure": "a guess, made by putting other elements into another crystal's structure, and relaxing or resizing it with learned potentials"}, "ground_state": {"method": "r²SCAN", "program": "dft", "energy_above_hull_meV_per_atom": 0, "magnetic_order": "ferromagnetic"}, "notes_on_the_results": {"notes": ["Among the atoms of Co, Vzz lies along 4 different directions.", "By Löwdin's projections, Co's d orbitals hold 7.71 electrons, and dxy + dx²−y² − (dxz + dyz)/2 − dz² is −0.46, with z along the axis of Vzz. These counts move charge from anions to cations, so they compare only between sites with like neighbours, and to about 0.03 electron. A positive imbalance makes Vzz more positive, but uneven p orbitals, which aren't counted, often outweigh it.", "At La2, La3, Sn2 and C, a coarser mesh of k-points may change the gradient by up to a quarter, or by 0.04 × 10²¹ V/m² where it is small.", "Where the asymmetry is near 1, Vzz's sign and axis say little.", "The remaining notes are on the crystal's structure and ground state.", "DFT often gives a metal weak moments that the real one lacks, so this one's may not be real."]}, "run_times": {"this_property": ["r²SCAN single point with electric field gradients, 2 runs (48 atoms, spin-polarised): 2.9 min (4×4×4 k-mesh) and 2.9 min (5×5×5 k-mesh) on 16 vCPUs (Intel Xeon).", "r²SCAN single point (48 atoms, 108 k-points, spin-polarised): 4.2 min on 16 vCPUs (Intel Xeon).", "Together these used 2.7 vCPU-hours."]}}